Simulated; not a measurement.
{"formula": "NiRu2Ga3", "space_group": "Cmmm", "property": "electric field gradients and quadrupole couplings", "method": {"name": "r²SCAN", "program": "our DFT code", "known_error": "In our tests on 74 crystals, 83 quadrupole couplings of various elements lay typically 10% from the measured ones, and within 25% four times in five, though small ones can be far off."}, "notes": ["The gradients are for atoms at rest. Vzz is the tensor's principal value of largest size. A coupling is the size of eQVzz/h, for the isotope's tabulated quadrupole moment Q (Stone, IAEA, INDC(NDS)-0833, 2021). A site's number counts its element's sites in the structure's order.", "The gradient at Ni is less sure than the known error says. In our repeats of gradients over 0.3 × 10²¹ V/m² that passed our other checks, our DFT code's and VASP's sizes differed by over a quarter at 17 of 48 sites of Ni and 12 of 44 of Ir, against 4% of all others."], "caution": "Some of these results are doubtful; see the notes after them.", "structure": {"cell": {"a": 4.108, "b": 12.458, "c": 3.056}, "sites": [["Ni", "2a", 0, 0, 0], ["Ru", "4i", 0, 0.3406, 0], ["Ga", "2c", 0.5, 0, 0.5], ["Ga", "4j", 0, 0.1675, 0.5]], "relaxed_in": "r²SCAN", "starting_structure": "a guess, made by putting other elements into another crystal's structure, and relaxing or resizing it with learned potentials"}, "values": {"sites": {"Ni": {"Vzz_1e21_V_per_m2": -0.81, "asymmetry": 0.54, "isotope": "61Ni", "quadrupole_coupling_size_MHz": 3.16, "highest_NQR_line_MHz": 1.66}, "Ru": {"Vzz_1e21_V_per_m2": 0.15, "asymmetry": 0.94, "isotope": "101Ru", "quadrupole_coupling_size_MHz": 1.64, "highest_NQR_line_MHz": 0.439}, "Ga1": {"Vzz_1e21_V_per_m2": 7.04, "asymmetry": 0.38, "Vzz_axis": "along a", "isotope": "69Ga", "quadrupole_coupling_size_MHz": 29.1, "highest_NQR_line_MHz": 14.9}, "Ga2": {"Vzz_1e21_V_per_m2": 3.58, "asymmetry": 0.72, "Vzz_axis": "along b", "isotope": "69Ga", "quadrupole_coupling_size_MHz": 14.8, "highest_NQR_line_MHz": 8.02}}}, "ground_state": {"method": "r²SCAN", "program": "our DFT code", "energy_above_hull_meV_per_atom": 0, "magnetic_order": "none"}, "notes_on_the_results": {"notes": ["By Löwdin's projections, Ga1's p orbital along the axis of Vzz holds 0.73 electrons, and the two across it 0.77 each on average; Ga2's p orbital along the axis of Vzz holds 0.72 electrons, and the two across it 0.74 each on average. These counts move charge from anions to cations, so they compare only between sites with like neighbours, and to about 0.03 electron. In our tests an imbalance of under 0.2 electron followed the gradient poorly.", "At Ni and Ru, a coarser mesh of k-points may change the gradient by up to a quarter, or by 0.04 × 10²¹ V/m² where it is small.", "Where the asymmetry is near 1, Vzz's sign and axis say little."]}, "run_times": {"this_property": ["Our DFT code, r²SCAN single point with electric field gradients (6 atoms, 5,100 k-points): 20 s on 16 vCPUs (AMD EPYC).", "Our DFT code, r²SCAN single point with electric field gradients (6 atoms, 2,496 k-points): 29 s on 4 vCPUs (AMD EPYC).", "Our DFT code, r²SCAN single point (6 atoms, 1,056 k-points): 24 s on 4 vCPUs (AMD EPYC).", "Together these used 8.9 vCPU-minutes."]}}